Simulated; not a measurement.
{"what": "Modifying a surface, as before an etch: added HCl, on a rearranged form of bare β-Si₃N₄(0001)", "coverage": "14 HCl molecules in the cell, which is 9.3 per nm², or 14/3 for each (1×1) cell of the unreconstructed face", "series": "The coverage changes, through 1, 2, 4, 7, 9 and 14 in the cell.", "method": "Plane-wave PAW DFT in our DFT code, with a smooth cutoff centred on 570 eV, a Γ-centred 2×2 mesh, a dipole correction, and Gaussian smearing of 0.02 eV, extrapolated to zero. Slabs and gases were relaxed in r²SCAN+rVV10. RPBE, rev-vdW-DF2 and HSE06 are single points on the r²SCAN+rVV10 structures and lattice, and of those only rev-vdW-DF2 has dispersion. The cell keeps the untreated lattice, so a modified layer can be strained. Energies have no zero-point, thermal or spin–orbit terms, and none is a barrier. Each slab's energy had a search for lower electronic states, spin-polarised ones included (a lighter one in HSE06). Each gas is the lowest of a few shapes, in each functional's own lowest spin, which needn't be the measured ground state.", "starting_surface": "H₁₈N₆₀Si₄₅, over 149.9 Å². The slab was cut from the bulk crystal, with five atomic planes. Its lowest layers are held at the bulk's places, and their cut bonds are capped with H. Its top was annealed with the learned potential PET-MAD-S 1.6, and r²SCAN+rVV10 then chose among several forms. This is the cleaved face, whose threefold Si and twofold N atoms have states in the gap. The crystal's own narrow channels run straight through the slab, to its held back. All that, and any count in its name, describes the surface as it was first made. A further search with nothing added, on learned potentials and then in DFT, found a rearranged form, which is the start here. Its energy against the first, in eV a cell, is -1.51 in r²SCAN+rVV10, -1.93 in RPBE and -1.71 in rev-vdW-DF2. Back bonds broken: 3 Si–N. New ones: 9 Si–N. Pairs of tetrahedra that share an edge, which may be unusually reactive: 9, against 0 at first. Atoms other than H, N, O, S and halogens that lie over 1.2 Å from the first places that they best match: 3 Si (up to 2.2 Å). A real surface needn't have this form.", "search": "Basin hopping with short anneals, on the learned potentials PET-MAD-XS and PET-MAD-S (1.6), which have no spin, tried 9,277 structures, with the added atoms on the surface, in its bonds and beneath it. From the lowest, 400 more were tried on another learned potential. In at least one round the lowest there didn't count, as part of its layer had come off or stood too high. The lowest from a search that began on the surface as it was first made was a start and a candidate too. The lowest structures with other added elements and at a lower coverage (with whole molecules added) were also tried here, first on a learned potential. The structure shown was missed by this coverage's own search, and made by adding whole molecules to a lower coverage's lowest. The surface's own atoms could move, but none was added or lost. A structure didn't count if a molecule had come off (but for a hydride that hydrogen bonds hold), if two like added atoms had bonded, if one lay among the held atoms, or if it stood over 6 Å above the starting top. DFT calculated 23 of them and relaxed 16, with PET-MAD-S choosing the optimiser's steps. The lowest in this cell needn't be the real surface's form, nor one that it can reach.", "known_errors": "This surface's values haven't been checked against measurements. On elemental metals, r²SCAN+rVV10 overbound 14 measured adatoms by a mean 12% of their bonds (0.41 eV), and RPBE erred by 5%. Against nine measured enthalpies of reactions among main-group gases, the bare electronic energies were off by a mean 2% (0.16 eV) in r²SCAN+rVV10, 8% in RPBE, 5% in rev-vdW-DF2 and 2% in HSE06. Against four of tungsten's fluorides, which also lack spin–orbit coupling, r²SCAN+rVV10 overbound by a mean 7% (0.9 eV). Removal energies haven't been checked against measurements, and aren't etch rates. They can jump by several eV between coverages, with how well the hole heals. Of about 1,600 whose remaining atoms another calculation also reached, a fifth were over 10% lower with the rest in its lowest known form. RPBE's removal energies can be far below the others'. In one test each on Si, TiN and HfO₂, relaxing the slabs in RPBE at its own volume raised them by 1, 5 and 19% (up to 0.65 eV), which closed under a fifth of that difference. A second search, twice as hard and from another seed, ended over 0.05 eV a cell above or below the first in 3 of 78 plain overlayers, and in 33 of 76 rebuilt layers. Those 33 differed by a median 3% of the mean reaction energy (0.04 eV), and four by over 10%. On the same structures and one k-point, VASP differed from our DFT code by a mean 0.7% in both 173 reaction energies (0.01 eV) and 100 removal energies (0.03 eV). Lower structures can still have been missed. A rebuilt layer's shift of levels depends on the structure that its search ended in, which all the methods share. In 76 such layers a second search moved it by a mean 22% (0.24 eV) in r²SCAN+rVV10, and by up to 2 eV, with a change of sign. It moved 78 plain overlayers' shifts by a mean 4%, and seven of those by 0.05 to 0.5 eV.", "lowest_structure_in_r²SCAN+rVV10": "Back bonds broken in the cell: 9. Added atoms that lie beneath a neighbour, other than H on N, O or a halogen: 0. Atoms other than H, N, O, S and halogens that lie over 1.2 Å from the starting places that they best match: 3 Si (up to 2.2 Å). Still whole: 5 of the 14 HCl. New bonds among the surface's own atoms: 3 Si–N. These changes count from the rearranged start. Of the back bonds of the surface as it was first made it breaks fewer (none), so some may only undo that rearrangement.", "reaction_energies_eV (negative is downhill)": [{"reaction": "HCl(g) → HCl(surface, split or whole)", "mean_from_the_starting_surface": {"r²SCAN+rVV10": -2.36, "RPBE": -1.71, "rev-vdW-DF2": -2.16, "HSE06": -2.13}, "methods_on_its_sign": "they agree", "mean_from_9_to_14_in_the_cell": {"r²SCAN+rVV10": -0.21, "RPBE": 0.01, "rev-vdW-DF2": -0.2, "HSE06": -0.07}}], "taking_off_an_atom": {"about": "The energy to take one atom of the surface into the gas, alone or with ligands from within 5 Å. PET-MAD-S ranked up to 12 unlike atoms that have enough within that reach, mostly with only their own and the nearest others, and DFT relaxed what the easiest of those left behind. That had no further search, so each value is an upper bound on its reaction's energy in this cell. A lone atom was taken from a modified site. Bonds and moves are net changes, since a like atom can drop into the hole. Only these products were tried.", "from_this_surface": [{"leaves_as": "NH₃(g)", "its_unpaired_electrons_in_r²SCAN+rVV10": 0, "energy_eV": {"r²SCAN+rVV10": 5.43, "RPBE": 3.77, "rev-vdW-DF2": 4.69, "HSE06": 5.13}, "methods_on_the_sign": "they agree", "bonds_cut": {"N–H": 3, "Si–N": 3}, "net_bonds_gained_by_the_rest": {"Si–N": 3}, "its_ligands": "It had none of its 3 ligands, and took 3 from other atoms.", "atoms_tried": 11, "largest_move_of_the_rest_Å": 1.82, "with_the_rest_in_its_lowest_known_form": {"about": "Another calculation reached a lower structure of the remaining atoms, by taking NH₃ off the surface with added HCl (14 in the cell), in another structure of that surface. Getting there from this one may take several hops, which weren't calculated.", "energy_eV": {"r²SCAN+rVV10": 3.75, "RPBE": 3.51, "rev-vdW-DF2": 3.6, "HSE06": 3.79}}}], "gave_no_value": ["SiCl₄"]}, "the_modified_layer": {"about": "All in r²SCAN+rVV10, as means over each group. For the surface's own atoms, two numbers are the values before and after the modification. Bonds are judged by distance. A back bond joins two of the starting surface's atoms, other than H and terminal groups, and counts as broken once it's 25% longer or another atom has gone into it. ICOHP (more negative for a stronger covalent bond, and not a bond energy) and the bond order ICOBI come from our DFT code's own, still provisional projection, and compare only between bonds of the same elements. Bader's charges are left out where their basins are in doubt. Löwdin's depend on the projection, and show only trends.", "added_atoms": [{"atoms": "9 Cl, bonded to 1 Si", "height_over_those_Å": 1.8, "Bader_charge_e": -0.79, "Löwdin_charge_e": -0.24, "Cl–Si": {"length_Å": 2.068, "ICOHP_eV": -7.53, "ICOBI": 0.85}}, {"atoms": "5 Cl, bonded to 1 H", "height_over_those_Å": 0.48, "Bader_charge_e": -0.33, "Löwdin_charge_e": -0.19, "Cl–H": {"length_Å": 1.291, "ICOHP_eV": -7.74, "ICOBI": 0.89}}, {"atoms": "9 H, bonded to 1 N", "height_over_those_Å": 0.86, "Bader_charge_e": 0.43, "Löwdin_charge_e": 0.33, "H–N": {"length_Å": 1.012, "ICOHP_eV": -8.65, "ICOBI": 0.82}}, {"atoms": "5 H, bonded to 1 Cl", "height_over_those_Å": -0.48, "Bader_charge_e": 0.33, "Löwdin_charge_e": 0.26, "H–Cl": {"length_Å": 1.291, "ICOHP_eV": -7.74, "ICOBI": 0.89}}], "lowest_and_highest_added_atom_over_the_starting_top_Å": [0.28, 4.35], "mean_distance_to_the_nearest_like_added_atom_Å": {"Cl": 3.7, "H": 3.26}, "the_surface's_atoms": [{"atoms": "9 N, bonded to 1 H of the added atoms", "rise_Å": 0.01, "Bader_charge_e": [-2.34, -2.03], "change_of_Löwdin_charge_e": 0.0, "back_bonds_an_atom": {"before": 3.0, "kept": 2.0, "broken": 1.0}, "kept_back_bonds": {"to": "Si", "length_Å": [1.745, 1.696], "ICOHP_eV": [-8.06, -8.59], "ICOBI": [0.827, 0.827]}}, {"atoms": "9 Si, bonded to 1 Cl of the added atoms", "rise_Å": 0.21, "Bader_charge_e": [3.09, 3.18], "change_of_Löwdin_charge_e": -0.04, "back_bonds_an_atom": {"before": 3.7, "kept": 2.7, "broken": 1.0, "new": {"N": 0.3}}, "kept_back_bonds": {"to": "N", "length_Å": [1.726, 1.708], "ICOHP_eV": [-8.46, -8.2], "ICOBI": [0.904, 0.803]}}], "broken_back_bonds_in_the_cell": 9, "held_by_hydrogen_bonds_alone": {"HCl": 5}}, "levels_eV": {"about": "The edges are the highest filled and lowest empty levels on the mesh, from the vacuum over the top face. The whole slab's are often states of its untreated back, so the upper half's take only levels with a third or more of their weight above about the starting slab's middle, and can jump by 1 eV or more as a level crosses that share. They are a thin slab's, which may be surface states, and aren't the bulk's ionisation energy or electron affinity.", "edges": {"r²SCAN+rVV10": {"before": {"whole_slab": [-6.38, -3.11], "upper_half": [-6.38, -3.11]}, "after": {"whole_slab": [-6.94, -2.29], "upper_half": [-6.94, -1.64]}}, "HSE06": {"before": {"whole_slab": [-6.97, -2.82], "upper_half": [-6.97, -2.82]}, "after": {"whole_slab": [-7.56, -2.52], "upper_half": [-7.56, -1.49]}}}, "rise_of_the_vacuum_level_over_the_held_atoms'_potential": {"r²SCAN+rVV10": 0.38, "RPBE": 0.39, "rev-vdW-DF2": 0.3, "HSE06": 0.4}}, "other_structures": {"others_that_r²SCAN+rVV10_relaxed_to_within_0.01_to_0.2_eV_a_cell": 0, "some_with_other_sites_or_bonds (which needn't be the next lowest)": [{"r²SCAN+rVV10_energy_above_this_one_eV_a_cell": 0.47, "added_atoms": "14 Cl bonded to 1 Si; 14 H bonded to 1 N. Broken bonds of the surface's own: 14. New ones: 3."}]}, "structure": {"about": "Relaxed in r²SCAN+rVV10, in Cartesian Å, and without its 60 deepest atoms.", "cell": [[13.158, 0.0, 0.0], [-6.579, 11.395, 0.0], [0.0, 0.0, 27.0]], "added": ["Cl 0.00 7.08 13.84", "Cl 9.00 0.08 13.79", "H -0.51 8.26 13.68", "Cl 13.01 0.01 13.64", "H 0.26 10.88 13.52", "Cl -1.00 10.55 13.51", "H -1.59 5.21 13.48", "Cl -2.13 4.05 13.34", "H 9.40 0.18 12.57", "H 0.30 0.34 12.48", "Cl 2.03 8.95 10.81", "Cl 6.74 1.37 10.80", "Cl 2.06 1.35 10.80", "Cl 4.39 4.89 10.80", "Cl 6.73 8.95 10.80", "Cl 10.97 1.10 10.80", "Cl 8.62 5.15 10.79", "Cl -2.19 8.69 10.79", "Cl 0.14 5.13 10.78", "H -0.61 10.24 9.79", "H 9.16 3.01 9.79", "H 4.59 1.95 9.79", "H 2.60 6.78 9.79", "H 5.98 6.44 9.79", "H -2.00 5.75 9.79", "H 4.58 9.55 9.79", "H -3.96 10.57 9.78", "H -0.59 2.73 9.77"], "others": ["N 8.77 0.00 9.07", "N 2.19 3.80 9.05", "N 8.77 7.60 9.05", "Si 1.53 9.82 9.00", "Si 8.11 6.02 9.00", "Si 3.89 4.02 8.99", "Si 7.74 8.95 8.99", "Si 7.74 1.36 8.99", "Si 1.16 5.16 8.99", "Si -2.70 7.81 8.99", "Si 1.53 2.23 8.99", "Si 10.46 0.22 8.98", "N -0.15 2.39 8.93", "N -0.15 9.99 8.92", "N 2.14 6.53 8.92", "N 4.58 2.48 8.92", "N -4.44 10.32 8.92", "N 4.58 10.08 8.92", "N -2.00 6.27 8.92", "N 6.44 6.19 8.92", "N 8.73 2.72 8.92", "N -2.19 11.40 7.65", "N 4.39 7.60 7.65", "N -2.19 3.80 7.65", "Si -1.16 10.01 7.56", "Si 2.67 7.40 7.56", "Si 5.07 1.59 7.56", "Si -3.91 11.19 7.56", "Si 5.42 6.21 7.56", "Si -1.51 5.39 7.56", "Si -1.16 2.41 7.56", "Si 5.07 9.18 7.56", "Si 9.25 3.60 7.56", "N 1.98 8.98 7.55", "N 6.79 1.39 7.55", "N 1.98 1.38 7.55", "N -2.19 8.62 7.55", "N 4.39 4.82 7.55", "N 8.56 5.18 7.55", "N 6.79 8.99 7.55", "N 0.21 5.19 7.55", "N 10.97 1.02 7.55", "N 2.19 11.40 6.11", "N 2.19 3.80 6.10", "N 8.77 7.60 6.10", "Si 1.51 9.81 6.10", "Si 8.09 6.01 6.10", "N -0.22 9.99 6.10", "Si 3.91 4.00 6.10", "N 4.62 2.42 6.10", "Si 7.74 1.38 6.10", "Si -2.67 7.80 6.10", "N 2.18 6.59 6.10", "Si 7.74 8.98 6.10", "N 8.76 2.79 6.10", "Si 1.16 5.18 6.10", "N 6.36 6.19 6.10", "Si 1.51 2.21 6.10", "N 4.62 10.02 6.10", "N -0.21 2.39 6.10", "N -1.96 6.22 6.10", "N -4.40 10.39 6.10", "Si 10.49 0.20 6.10"]}, "run_times": ["r²SCAN+rVV10 relaxation of the starting surface in our DFT code, with other functionals' single points, 2 runs (123 atoms): 472 to 1,099 s each on 16 vCPUs (AMD EPYC, Intel Xeon).", "r²SCAN+rVV10 relaxations of a gas in our DFT code, with other functionals' single points, 2 runs (2 to 4 atoms): 56 to 291 s each on 8 vCPUs (AMD EPYC).", "relaxations with the treatment undone, on the learned potential PET-MAD-S (1.6): 40 s on 16 vCPUs (Intel Xeon 6975P-C).", "HSE06 single points in our DFT code, from r²SCAN+rVV10's states, 2 runs (123 to 151 atoms): 32 to 62 s each on one H100.", "basin hopping on the learned potentials PET-MAD-XS and PET-MAD-S (1.6), 3 runs (151 atoms): 5,610 to 9,311 s each on 16 vCPUs (AMD EPYC, Intel Xeon).", "random changes to structures, with no calculation, 2 runs: 10 to 12 s each on 4 vCPUs (AMD EPYC, Intel Xeon).", "relaxations with a learned potential, and not DFT, 6 runs (151 atoms): 1 to 37 s each on one shared H100.", "r²SCAN+rVV10 relaxations of a coverage's candidates in our DFT code, with other functionals' single points, 2 runs (151 atoms): 876 to 1,953 s each on 16 vCPUs (AMD EPYC, AMD EPYC 9755).", "r²SCAN+rVV10 relaxations of the surfaces that products leave behind, in our DFT code, with other functionals' single points (146 atoms): 2,276 s on 16 vCPUs (AMD EPYC 9755)."]}